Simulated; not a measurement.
{"formula": "BrCl", "space_group": "Cmcm", "property": "refractive index and optical absorption", "method": {"name": "r²SCAN+rVV10 by independent particles, moved to HSE06's gap, without excitons, local fields, phonons or spin–orbit coupling", "program": "dft", "known_error": "In our tests on 54 crystals with direct gaps over 1.2 eV, it missed the refractive index measured below the gap by 3% on average, while Abbe numbers were about a quarter too high, and absorption near the edge was often only half the measured."}, "notes": ["Local fields would lower the index and the absorption most for light polarised perpendicular to its chains.", "The onsets share the error of HSE06's gap. In our tests on 150 semiconductors to which it gave 1 to 4 eV, HSE06 missed the measured gap by 0.3 eV on average, and was up to about 1 eV too narrow in ionic ones.", "Coordinates of k are in the reciprocal axes of the conventional cell.", "The remaining notes are on the crystal's structure and ground state.", "The gap of a halide in r²SCAN+rVV10 is typically 25 to 35% too narrow, by our tests."], "structure": {"cell": {"a": 6.391, "b": 4.568, "c": 7.703}, "sites": [["Br", "4a", 0, 0, 0], ["Cl", "4c", 0, 0.3131, 0.25]], "relaxed_in": "r²SCAN+rVV10", "starting_structure": "a calculated one from the Materials Project"}, "values": {"refractive_index_at_long_wavelengths": 2.29, "electronic_permittivity": 5.24, "refractive_index_at_589_nm": 2.46, "refractive_index_at_589_nm_by_polarisation": {"along a": 1.66, "along b": 2.36, "along c": 3.13}, "birefringence_at_long_wavelengths": 1.209, "birefringence_at_589_nm": 1.467, "abbe_number": 9.5, "onset_of_direct_absorption_at_1_per_μm_eV": 3.29, "onset_above_band_gap_eV": 0.34, "onset_of_direct_absorption_at_10_per_μm_eV": 3.77, "direct_absorption_at_589_nm_per_μm": 0, "efficiency_of_an_ideal_solar_cell_0.5_μm_thick_by_direct_absorption_percent": 2.2}, "ground_state": {"method": "r²SCAN+rVV10", "program": "dft", "energy_above_hull_meV_per_atom": 0, "magnetic_order": "none"}, "notes_on_the_results": {"notes": ["Every transition is moved up by 1.00 eV, which makes the least direct gap 3.07 eV, as in HSE06. The band gap in HSE06 is 2.95 eV, and without phonons nothing is absorbed between the two.", "The transition across r²SCAN+rVV10's least direct gap, at a point near k = (1, 0.11, 0), is forbidden or nearly so: its Kane energy 2|p|²/m is under 0.01 eV. The first transition at that point whose mean Kane energy is 1 eV or more lies 2.31 eV higher.", "Some polarisation reaches 1 per μm at 3.21 eV, and at 3.74 eV all of them do, a spread of 0.53 eV. By axis, it is first reached at 3.28 eV along a, 3.21 eV along b and 3.68 eV along c.", "Up to 10 eV, the mean ε₂, smoothed, has peaks of 14 at 4.0 eV and 11 at 5.4 eV.", "Sunlight (AM1.5G) offers 2.2 mA/cm² above the band gap of 2.95 eV, of which a film 500 nm thick on a mirror, with no reflection at its front, absorbs 0.9 by direct transitions. With only the radiative loss of a perfect absorber with that gap, a film's efficiency would be 2.2%.", "The remaining notes are on the crystal's structure and ground state.", "The crystal's relaxation began in space group Cmc2_1 with 4 atoms in the primitive cell, and ended within 0.03 Å of the higher symmetry of space group Cmcm."]}, "run_times": {"this_property": ["HSE06 single point with band energies (4 atoms, 108 k-points, bands at 7 k-points): 13 s on 16 vCPUs (AMD EPYC).", "r²SCAN+rVV10 single point with independent-particle optics, 2 runs (4 atoms, 144 k-points): 9 s (1 k-point for the optics, 9 empty bands) and 29 s (21 empty bands) on 4 vCPUs (AMD EPYC).", "Together these used 6.0 vCPU-minutes."]}}